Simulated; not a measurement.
{"formula": "Pt3GaB", "space_group": "P2_1/m", "property": "electric field gradients and quadrupole couplings", "method": {"name": "r²SCAN", "program": "dft", "known_error": "These runs use's own PAW data, which differ from the ground state's."}, "notes": ["The gradients are for atoms at rest. Vzz is the tensor's principal value of largest size. A coupling is the size of eQVzz/h, for the isotope's tabulated quadrupole moment Q (Stone, IAEA, INDC(NDS)-0833, 2021). A site's number counts its element's sites in the structure's order.", "Spin–orbit coupling is left out, which can move the gradients at and beside Pt. In our tests it moved some heavy elements' by next to nothing, and Bi's in Bi₂Se₃ by over half."], "caution": "Some of these results are doubtful; see the notes after them.", "structure": {"cell": {"a": 6.546, "b": 3.362, "c": 7.115, "beta": 115.67}, "sites": [["Pt", "2e", 0.0034, 0.25, 0.3201], ["Pt", "2e", 0.3221, 0.25, 0.9787], ["Pt", "2e", 0.6219, 0.25, 0.4101], ["Ga", "2e", 0.7584, 0.25, 0.8044], ["B", "2e", 0.2168, 0.25, 0.6547]], "relaxed_in": "r²SCAN", "starting_structure": "a calculated one from the Alexandria database"}, "values": {"sites": {"Pt1": {"Vzz_1e21_V_per_m2": -10.2, "asymmetry": 0.09, "Vzz_axis": "at 41° to its shortest bond (to B)"}, "Pt2": {"Vzz_1e21_V_per_m2": -15.0, "asymmetry": 0.83, "Vzz_axis": "at 43° to its shortest bond (to B)"}, "Pt3": {"Vzz_1e21_V_per_m2": 8.45, "asymmetry": 0.58, "Vzz_axis": "along b"}, "Ga": {"Vzz_1e21_V_per_m2": 8.85, "asymmetry": 0.8, "isotope": "69Ga", "quadrupole_coupling_size_MHz": 36.6, "highest_NQR_line_MHz": 20.1}, "B": {"Vzz_1e21_V_per_m2": 0.7, "asymmetry": 0.4, "isotope": "11B", "quadrupole_coupling_size_MHz": 0.691, "highest_NQR_line_MHz": 0.355}}}, "ground_state": {"method": "r²SCAN", "program": "dft", "energy_above_hull_meV_per_atom": 97, "magnetic_order": "none"}, "notes_on_the_results": {"notes": ["By Löwdin's projections in the DFT code, Pt1's d orbitals hold 8.89 electrons, and dxy + dx²−y² − (dxz + dyz)/2 − dz² is +0.03, with z along the axis of Vzz; Pt2's d orbitals hold 8.98 electrons, and dxy + dx²−y² − (dxz + dyz)/2 − dz² is +0.02, with z along the axis of Vzz; Pt3's d orbitals hold 8.90 electrons, and dxy + dx²−y² − (dxz + dyz)/2 − dz² is +0.10, with z along the axis of Vzz. These counts move charge from anions to cations, so they compare only between sites with like neighbours, and to about 0.03 electron. A positive imbalance makes Vzz more positive, but uneven p orbitals, which aren't counted, often outweigh it.", "The gradient at Pt1, Pt2 and Pt3 is what is left of large parts that cancel.", "At Ga and B, a coarser mesh of k-points may change the gradient by up to a quarter, or by 0.04 × 10²¹ V/m² where it is small.", "We haven't compared a gradient at Pt1, Pt2 and Pt3 with measurement, so the known error doesn't cover it.", "Where the asymmetry is near 1, Vzz's sign and axis say little.", "The remaining notes are on the crystal's structure and ground state.", "Started from a learned potential's guess instead, DFT relaxes the crystal into another form, with space group P2_1/m and 13.80 Å³ per atom, which is 19 meV per atom lower.", "Another structure of this formula, one from Alexandria in space group R32, lies 88 meV per atom below the crystal."]}, "run_times": {"this_property": ["r²SCAN single point with electric field gradients (10 atoms, 2,640 k-points): 26 s on 16 vCPUs (Intel Xeon).", "r²SCAN single point with electric field gradients on a coarser k-mesh as a check (10 atoms, 1,350 k-points): 96 s on 4 vCPUs (Intel Xeon).", "r²SCAN single point (10 atoms, 672 k-points): 24 s on 16 vCPUs (Intel Xeon).", "Together these used 20 vCPU-minutes."]}}